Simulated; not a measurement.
{"material": "amorphous SiO₂/largely crystalline HfO₂ with an oxide layer of Ra", "family": "dipole layers between amorphous silica and largely crystalline hafnia", "design": {"dopant": "Ra", "codopant": null, "share": 50}, "added_cations_1e14_per_cm2": {"Ra": 7.26}, "method": "Learned potentials made this structure. NEP89 quenched the two films, and PET-MAD relaxed them, and then, with every mass set to 25 u, melted the middle of the stack at 5000 K, held it at 3200 K for 4.5 ps, cooled it to 1400 K in 9 ps and then to 100 K, and relaxed it. r²SCAN at 500 eV (PAW, Γ point, dipole correction) then relaxed it for up to 12 steps, towards 0.12 eV/Å. Atoms tagged 0 stayed where the potentials put them, and those tagged 2 moved as one body. The undoped stacks' and crystalline oxides' values were calculated beforehand in the DFT code, with the same PAW files. A threshold shift is the vacuum step of a blank, which is the same stack with a layer of HfO₂, less this stack's.", "check_against_measurements": "This method missed its check: for six elements, differences between mean shifts were 0.32 V off, where 0.25 was allowed and predicting no change gives 0.44. That supports a large change's direction, and not its size. The other quantities are unchecked. No measured shift was compared for Ra.", "limits": "There is no silicon channel, gate metal or fixed charge, and the layer was put at the interface by hand. The potentials have no explicit long-range electrostatics. PET-MAD's energies favour large dipoles more than r²SCAN's do, so it probably exaggerates differences between layers. The slab's free faces can set its gap. The melt's height is fixed by an assumed volume for each oxide, which the added thickness mostly repeats.", "note": "This is one small glass. Its step scatters from glass to glass by 0.6 to 1.2 V, depending on the layer, so only the mean of many is a prediction. A state's shares are as the DFT code divides it among the atoms, and another division would give other shares.", "zero_of_the_shifts": "The blank only adds HfO₂ to HfO₂, which should shift nothing, yet its vacuum step lies 0.26 ± 0.05 V from that of the stack with no layer, for an unknown cause. So the zero of these shifts is unsure by about that much, and those from the blank were mostly more negative than the measured ones.", "threshold_shift_of_all_cells_V": {"mean": -1.057, "standard_error": 0.083, "cells": 127, "mean_from_the_stack_with_no_layer": -0.793}, "r2SCAN": {"vacuum_step_hafnia_less_silica_eV": -0.995, "slab_gap_eV": 3.133, "highest_filled_state_shares": {"O": 0.95, "Si": 0.03, "Hf": 0.0, "Ra": 0.02}, "lowest_empty_state_shares": {"O": 0.38, "Si": 0.0, "Hf": 0.3, "Ra": 0.32}, "threshold_shift_V": -0.234, "largest_force_left_eV_per_angstrom": 0.106, "dopants": {"Ra": {"effective_coordination_number": 6.13, "oxygen_bond_angstrom": 2.812, "share_of_its_oxygens_on_Si": 0.25, "share_of_its_oxygens_on_Hf": 0.81}}, "Si_O_Si_bridges": 45, "oxygens_on_one_Si": 6, "O_O_bonds": 0}, "structure_from_the_learned_potentials": {"cell_angstrom": [10.5, 10.5, 30.0], "elements": "O Si O O Si Si O O O O O Si O Si O Si O O Si O O O O Si Si O Si O Si O Si O O O Si Si O O Si O O O Si O Si O Si Si Si O O O Si Si O O O Si O O O O O O O Si O O O O O O O O O Hf Hf O O O O O O O O Hf O O O O O O O Hf O O O O O O Hf Hf O O O O Hf O Hf Hf O O O Hf Hf O O O O Hf O O O Hf O Hf O O O Hf Hf Hf O Hf O Hf O Hf Hf Hf Hf O O Hf O Ra Ra Ra O O O Ra O O O Ra Ra Ra O Ra", "tags": "1000001100100110001011011011110010101011100100010011000011100010000010102122111222221221122212122111122111111221111212211121222222222211112211111111111111111111", "positions_angstrom": [[8.432, 9.461, 9.565], [5.124, 1.172, 6.153], [5.323, 3.706, 8.491], [8.865, 1.651, 5.856], [7.66, 2.62, 6.375], [10.136, 1.412, 6.826], [5.956, 1.679, 10.156], [2.945, 0.495, 10.482], [8.237, 4.099, 6.123], [4.528, 6.225, 8.497], [1.139, 0.268, 12.498], [8.641, 9.618, 7.983], [7.549, 8.554, 5.132], [4.401, 2.654, 13.167], [1.57, 3.077, 9.828], [0.167, 6.698, 8.517], [8.772, 8.165, 7.281], [3.753, 8.69, 8.958], [2.738, 9.861, 9.287], [9.89, 0.076, 7.705], [7.554, 2.328, 11.982], [3.349, 2.975, 11.964], [0.75, 8.021, 7.721], [9.111, 6.47, 11.269], [1.355, 0.197, 10.932], [2.434, 0.303, 8.017], [7.327, 8.829, 10.553], [8.153, 5.137, 11.182], [2.473, 3.855, 10.912], [3.484, 4.648, 9.994], [5.025, 7.752, 8.542], [9.002, 6.321, 5.313], [6.857, 10.088, 11.512], [10.246, 2.674, 7.855], [8.618, 3.62, 11.617], [6.013, 2.256, 8.688], [0.189, 1.022, 10.141], [3.163, 4.462, 7.094], [0.116, 2.488, 9.467], [1.998, 7.104, 13.139], [8.11, 7.751, 11.499], [3.552, 1.296, 5.773], [1.809, 5.321, 6.792], [3.576, 2.264, 14.484], [9.44, 5.14, 6.341], [1.423, 5.681, 8.345], [2.34, 0.419, 6.407], [1.144, 5.78, 13.04], [8.935, 7.883, 5.673], [7.305, 10.165, 7.259], [1.405, 9.262, 10.087], [1.042, 4.964, 14.429], [4.047, 4.688, 8.486], [1.264, 8.144, 6.172], [5.156, 1.198, 7.791], [0.493, 4.634, 6.071], [6.154, 8.095, 9.706], [6.451, 1.161, 11.566], [9.484, 3.222, 10.345], [9.471, 5.82, 7.819], [0.996, 1.225, 6.001], [10.416, 8.448, 5.268], [10.061, 6.306, 12.584], [2.024, 6.709, 5.925], [6.22, 2.295, 5.663], [6.49, 9.203, 6.21], [7.465, 2.416, 7.979], [5.609, 8.139, 7.066], [10.106, 6.847, 10.033], [2.268, 9.375, 5.885], [1.475, 4.723, 11.826], [5.518, 10.246, 5.476], [4.459, 5.064, 24.818], [5.481, 6.227, 18.924], [6.943, 10.312, 23.051], [8.418, 3.313, 24.438], [4.588, 6.67, 20.708], [6.31, 2.212, 15.65], [3.064, 7.298, 19.481], [1.694, 3.309, 23.052], [4.461, 8.561, 24.815], [6.94, 3.314, 23.055], [9.666, 3.321, 22.85], [4.462, 1.562, 24.815], [7.678, 4.461, 15.772], [5.828, 5.064, 23.345], [4.419, 10.315, 22.858], [5.816, 5.122, 21.252], [7.715, 0.812, 17.641], [1.694, 6.809, 23.054], [2.019, 1.557, 24.865], [9.713, 1.565, 24.804], [1.48, 3.539, 19.46], [0.58, 5.06, 23.337], [0.325, 0.192, 15.752], [7.273, 8.564, 24.866], [2.018, 5.057, 24.867], [2.877, 9.517, 17.648], [8.08, 3.775, 20.692], [8.287, 6.305, 19.335], [9.905, 10.225, 20.653], [0.583, 8.559, 23.335], [4.415, 6.815, 22.86], [3.92, 1.803, 20.389], [1.432, 7.839, 16.253], [3.119, 5.042, 20.907], [7.843, 2.805, 17.124], [5.432, 8.427, 21.063], [8.655, 0.063, 16.021], [0.584, 1.559, 23.334], [7.274, 1.562, 24.865], [2.443, 5.542, 17.562], [0.534, 10.277, 19.045], [0.811, 9.5, 17.243], [6.931, 4.906, 19.615], [2.019, 8.561, 24.866], [0.367, 6.933, 19.029], [6.942, 6.812, 23.056], [1.696, 10.31, 23.049], [2.652, 3.045, 21.048], [0.539, 8.546, 21.267], [6.346, 3.452, 18.315], [9.712, 5.065, 24.811], [9.912, 3.177, 20.291], [9.714, 8.561, 24.806], [8.419, 6.811, 24.439], [4.414, 3.318, 22.86], [9.666, 6.814, 22.85], [7.272, 5.062, 24.868], [3.164, 3.308, 24.444], [8.42, 10.311, 24.436], [5.831, 1.562, 23.344], [9.669, 10.313, 22.85], [3.166, 10.309, 24.442], [4.735, 7.512, 16.344], [1.78, 5.573, 19.48], [8.947, 1.399, 20.353], [9.684, 7.043, 20.63], [3.166, 6.809, 24.444], [5.832, 8.563, 23.343], [7.382, 3.188, 14.29], [0.216, 5.162, 21.051], [8.881, 2.064, 15.393], [3.121, 7.519, 17.356], [9.35, 8.883, 16.959], [0.869, 2.345, 14.113], [4.79, 10.21, 15.113], [6.958, 8.249, 18.191], [0.894, 1.734, 21.244], [9.326, 3.481, 18.294], [7.344, 9.78, 14.921], [6.466, 1.353, 20.023], [5.29, 1.3, 12.697], [5.552, 3.776, 13.478], [9.124, 3.706, 13.139], [10.199, 5.674, 16.546], [4.605, 4.513, 16.203], [0.213, 8.73, 13.662], [8.594, 8.818, 20.309], [2.933, 9.86, 20.412]]}, "structure_after_r2SCAN": {"cell_angstrom": [10.5, 10.5, 30.0], "elements": "O Si O O Si Si O O O O O Si O Si O Si O O Si O O O O Si Si O Si O Si O Si O O O Si Si O O Si O O O Si O Si O Si Si Si O O O Si Si O O O Si O O O O O O O Si O O O O O O O O O Hf Hf O O O O O O O O Hf O O O O O O O Hf O O O O O O Hf Hf O O O O Hf O Hf Hf O O O Hf Hf O O O O Hf O O O Hf O Hf O O O Hf Hf Hf O Hf O Hf O Hf Hf Hf Hf O O Hf O Ra Ra Ra O O O Ra O O O Ra Ra Ra O Ra", "tags": "1000001100100110001011011011110010101011100100010011000011100010000010102122111222221221122212122111122111111221111212211121222222222211112211111111111111111111", "positions_angstrom": [[8.41, 9.485, 9.56], [5.124, 1.172, 6.153], [5.323, 3.706, 8.491], [8.865, 1.651, 5.856], [7.66, 2.62, 6.375], [10.136, 1.412, 6.826], [5.884, 1.666, 10.138], [2.89, 0.465, 10.508], [8.237, 4.099, 6.123], [4.528, 6.225, 8.497], [0.961, 0.253, 12.463], [8.641, 9.618, 7.983], [7.549, 8.554, 5.132], [4.356, 2.69, 13.204], [1.516, 3.114, 9.883], [0.167, 6.698, 8.517], [8.772, 8.165, 7.281], [3.753, 8.69, 8.958], [2.71, 9.846, 9.299], [9.89, 0.076, 7.705], [7.498, 2.319, 11.922], [3.292, 3.029, 12.012], [0.75, 8.021, 7.721], [9.064, 6.473, 11.251], [1.286, 0.166, 10.926], [2.434, 0.303, 8.017], [7.3, 8.852, 10.549], [8.102, 5.146, 11.134], [2.436, 3.909, 10.947], [3.467, 4.628, 9.978], [5.025, 7.752, 8.542], [9.002, 6.321, 5.313], [6.796, 10.105, 11.485], [10.246, 2.674, 7.855], [8.525, 3.624, 11.624], [6.013, 2.256, 8.688], [0.179, 1.007, 10.062], [3.163, 4.462, 7.094], [0.086, 2.502, 9.488], [1.865, 7.226, 13.09], [8.078, 7.771, 11.483], [3.552, 1.296, 5.773], [1.809, 5.321, 6.792], [3.531, 2.288, 14.513], [9.44, 5.14, 6.341], [1.423, 5.681, 8.345], [2.34, 0.419, 6.407], [1.074, 5.869, 13.042], [8.935, 7.883, 5.673], [7.305, 10.165, 7.259], [1.36, 9.245, 10.053], [0.95, 5.065, 14.425], [4.047, 4.688, 8.486], [1.264, 8.144, 6.172], [5.156, 1.198, 7.791], [0.493, 4.634, 6.071], [6.149, 8.096, 9.691], [6.38, 1.178, 11.568], [9.446, 3.204, 10.382], [9.471, 5.82, 7.819], [0.996, 1.225, 6.001], [10.416, 8.448, 5.268], [9.977, 6.336, 12.577], [2.024, 6.709, 5.925], [6.22, 2.295, 5.663], [6.49, 9.203, 6.21], [7.465, 2.416, 7.979], [5.609, 8.139, 7.066], [10.065, 6.848, 10.01], [2.268, 9.375, 5.885], [1.456, 4.823, 11.823], [5.518, 10.246, 5.476], [4.211, 5.243, 24.852], [5.295, 6.35, 18.951], [6.695, 10.492, 23.084], [8.17, 3.492, 24.471], [4.428, 6.851, 20.713], [6.202, 2.288, 15.732], [2.862, 7.466, 19.564], [1.445, 3.489, 23.085], [4.213, 8.741, 24.848], [6.692, 3.493, 23.088], [9.418, 3.501, 22.884], [4.213, 1.742, 24.848], [7.515, 4.567, 15.932], [5.58, 5.243, 23.378], [4.17, 10.494, 22.891], [5.634, 5.312, 21.305], [7.579, 0.804, 17.646], [1.445, 6.989, 23.087], [1.771, 1.737, 24.898], [9.465, 1.744, 24.837], [1.284, 3.702, 19.576], [0.332, 5.239, 23.37], [0.253, 0.312, 15.79], [7.025, 8.743, 24.899], [1.77, 5.237, 24.9], [2.725, 9.624, 17.749], [8.103, 4.314, 20.863], [8.05, 6.461, 19.276], [9.64, 10.421, 20.649], [0.335, 8.738, 23.368], [4.167, 6.994, 22.893], [3.812, 1.977, 20.51], [1.335, 7.934, 16.303], [2.99, 5.187, 20.941], [7.658, 2.831, 17.286], [5.223, 8.642, 21.111], [8.608, 0.193, 16.026], [0.335, 1.738, 23.367], [7.026, 1.741, 24.898], [2.291, 5.659, 17.664], [0.252, 10.463, 19.029], [0.682, 9.602, 17.277], [6.737, 4.998, 19.683], [1.771, 8.74, 24.899], [0.162, 7.091, 19.068], [6.694, 6.992, 23.089], [1.448, 10.49, 23.082], [2.509, 3.212, 21.116], [0.238, 8.736, 21.298], [6.186, 3.454, 18.478], [9.464, 5.244, 24.844], [9.692, 3.327, 20.364], [9.465, 8.741, 24.839], [8.171, 6.99, 24.472], [4.165, 3.497, 22.893], [9.418, 6.993, 22.883], [7.023, 5.242, 24.902], [2.916, 3.488, 24.477], [8.172, 10.49, 24.469], [5.582, 1.741, 23.377], [9.421, 10.493, 22.883], [2.918, 10.488, 24.475], [4.593, 7.702, 16.358], [1.599, 5.748, 19.567], [8.581, 1.606, 20.479], [9.415, 7.185, 20.603], [2.917, 6.988, 24.477], [5.583, 8.742, 23.376], [7.314, 3.329, 14.439], [0.087, 5.398, 21.129], [8.772, 2.204, 15.5], [2.997, 7.629, 17.401], [9.272, 8.926, 16.852], [0.797, 2.426, 14.119], [4.816, 10.281, 15.059], [6.865, 8.224, 17.874], [0.664, 1.853, 21.291], [9.153, 3.588, 18.39], [7.399, 9.91, 14.818], [6.178, 0.742, 20.02], [5.22, 1.328, 12.693], [5.502, 3.808, 13.511], [8.986, 3.742, 13.155], [10.081, 5.836, 16.601], [4.413, 4.422, 16.326], [-0.012, 8.77, 13.753], [8.33, 9.03, 20.244], [2.626, 10.039, 20.488]]}, "run_times": ["melt and quench of 2 cells with the learned potential PET-MAD, 64 runs (160 atoms): 1,939 to 7,159 s each on 4 vCPUs (AMD EPYC, Intel Xeon).", "r²SCAN relaxation, 127 runs (160 atoms): 325 to 2,593 s each on 16 vCPUs (AMD EPYC, Intel Xeon).", "HSE06 single point, 4 runs (160 atoms): 514 to 801 s each on 16 vCPUs (AMD EPYC, Intel Xeon)."]}